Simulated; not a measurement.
{"material": "amorphous SiO₂/largely crystalline HfO₂ with an oxide layer of 50% B and 50% Ba, at 10.9×10¹⁴ cations/cm²", "family": "thinner and thicker dipole layers between amorphous silica and largely crystalline hafnia", "design": {"dopant": "B", "codopant": "Ba", "share": 50, "cations": 12}, "added_cations_1e14_per_cm2": {"B": 5.44, "Ba": 5.44}, "method": "Learned potentials made this structure. NEP89 quenched the two films, and PET-MAD relaxed them, and then, with every mass set to 25 u, melted the middle of the stack at 5000 K, held it at 3200 K for 4.5 ps, cooled it to 1400 K in 9 ps and then to 100 K, and relaxed it. r²SCAN at 500 eV (PAW, Γ point, dipole correction) then relaxed it for up to 12 steps, towards 0.12 eV/Å. Atoms tagged 0 stayed where the potentials put them, and those tagged 2 moved as one body. The undoped stacks' and crystalline oxides' values were calculated beforehand in the DFT code, with the same PAW files. A threshold shift is the vacuum step of a blank, which is the same stack with a layer of HfO₂, less this stack's. The blank's layer has as many cations as this one. What HSE06 adds to the blank is taken from a blank with eight. No cell was tested for whether bonds still join the silica to the hafnia.", "check_against_measurements": "At this dose the method failed its check. With La, Al and Y, mean shifts from the blank were 0.37 V off, where predicting no shift gives 0.29, though the three came out in the measured order. From the stack with no layer, which wasn't the check's zero, they were 0.20 V off. The measured values were interpolated or scaled from other doses, and the other elements and quantities are unchecked at this one. No measured shift was compared for B. No measured shift was compared for Ba.", "limits": "There is no silicon channel, gate metal or fixed charge, and the layer was put at the interface by hand. The potentials have no explicit long-range electrostatics. PET-MAD's energies favour large dipoles more than r²SCAN's do, so it probably exaggerates differences between layers. The slab's free faces can set its gap. The melt's height is fixed by an assumed volume for each oxide, which the added thickness mostly repeats.", "note": "This is one small glass. Its step scatters from glass to glass by 0.6 to 1.2 V, depending on the layer, so only the mean of many is a prediction. A state's shares are as the DFT code divides it among the atoms, and another division would give other shares.", "zero_of_the_shifts": "The blank only adds HfO₂ to HfO₂, which should shift nothing, yet its vacuum step lies 0.41 ± 0.05 V from that of the stack with no layer, for an unknown cause. So the zero of these shifts is unsure by about that much, and those from the blank were mostly more negative than the measured ones.", "threshold_shift_of_all_cells_V": {"mean": -1.171, "standard_error": 0.091, "cells": 126, "mean_from_the_stack_with_no_layer": -0.758}, "r2SCAN": {"vacuum_step_hafnia_less_silica_eV": -0.373, "slab_gap_eV": 4.165, "highest_filled_state_shares": {"O": 0.92, "Si": 0.0, "Hf": 0.01, "Ba": 0.05, "B": 0.02}, "lowest_empty_state_shares": {"O": 0.64, "Si": 0.07, "Hf": 0.01, "Ba": 0.16, "B": 0.11}, "threshold_shift_V": -0.863, "largest_force_left_eV_per_angstrom": 1.611, "dopants": {"B": {"effective_coordination_number": 2.47, "oxygen_bond_angstrom": 1.326, "share_of_its_oxygens_on_Si": 0.0, "share_of_its_oxygens_on_Hf": 0.47}, "Ba": {"effective_coordination_number": 5.59, "oxygen_bond_angstrom": 2.69, "share_of_its_oxygens_on_Si": 0.12, "share_of_its_oxygens_on_Hf": 0.54}}, "Si_O_Si_bridges": 47, "oxygens_on_one_Si": 2, "O_O_bonds": 0}, "structure_from_the_learned_potentials": {"cell_angstrom": [10.5, 10.5, 31.0], "elements": "O Si O O Si Si O O O O O Si O Si O Si O O Si O O O O Si Si O Si O Si O Si O O O Si Si O O Si O O O Si O Si O Si Si Si O O O Si Si O O O Si O O O O O O O Si O O O O O O O O O Hf Hf O O O O O O O O Hf O O O O O O O Hf O O O O O O Hf Hf O O O O Hf O Hf Hf O O O Hf Hf O O O O Hf O O O Hf O Hf O O O Hf Hf Hf O Hf O Hf O Hf Hf Hf Hf O O Hf Ba O Ba B B O O O B B O O Ba Ba O O Ba O Ba O O O O B O O B", "tags": "100000110010011000101101101111001010101110010001001100001110001000001010212211122222122112221212211112211111122111121221112122222222221111221111111111111111111111111111111", "positions_angstrom": [[8.417, 9.444, 9.864], [5.124, 1.172, 6.46], [5.323, 3.706, 8.798], [8.865, 1.651, 6.163], [7.66, 2.62, 6.682], [10.136, 1.412, 7.133], [5.513, 6.415, 16.22], [3.751, 0.618, 10.547], [8.237, 4.099, 6.429], [4.528, 6.225, 8.804], [0.146, 7.872, 12.874], [8.641, 9.618, 8.29], [7.549, 8.554, 5.438], [3.598, 1.319, 12.014], [3.469, 2.922, 12.177], [0.167, 6.698, 8.824], [8.772, 8.165, 7.588], [3.753, 8.69, 9.265], [2.916, 10.027, 9.639], [9.89, 0.076, 8.011], [10.348, 4.067, 10.343], [5.018, 1.061, 12.777], [0.75, 8.021, 8.028], [9.684, 7.152, 11.857], [1.059, 0.41, 11.493], [2.434, 0.303, 8.324], [7.326, 8.672, 10.789], [8.149, 7.72, 11.777], [2.998, 4.422, 11.696], [3.152, 4.364, 10.099], [5.025, 7.752, 8.849], [9.002, 6.321, 5.62], [6.177, 1.805, 10.536], [10.246, 2.674, 8.162], [9.129, 1.66, 12.081], [6.013, 2.256, 8.995], [10.125, 0.37, 12.251], [3.163, 4.462, 7.401], [10.282, 2.566, 9.771], [1.46, 4.645, 12.268], [6.505, 9.809, 11.589], [3.552, 1.296, 6.08], [1.809, 5.321, 7.098], [3.013, 0.027, 16.946], [9.44, 5.14, 6.648], [1.423, 5.681, 8.651], [2.34, 0.419, 6.714], [10.395, 4.326, 11.942], [8.935, 7.883, 5.979], [7.305, 10.165, 7.565], [1.612, 9.67, 10.586], [9.842, 2.987, 12.711], [4.047, 4.688, 8.793], [1.264, 8.144, 6.479], [5.156, 1.198, 8.098], [0.493, 4.634, 6.378], [6.234, 7.872, 9.914], [6.356, 0.877, 11.86], [8.971, 1.893, 10.474], [9.471, 5.82, 8.125], [0.996, 1.225, 6.308], [10.416, 8.448, 5.575], [6.601, 4.981, 17.973], [2.024, 6.709, 6.232], [6.22, 2.295, 5.97], [6.49, 9.203, 6.517], [7.465, 2.416, 8.286], [5.609, 8.139, 7.373], [10.287, 7.091, 10.325], [2.268, 9.375, 6.191], [1.008, 1.702, 10.452], [5.518, 10.246, 5.782], [4.429, 5.07, 25.512], [2.744, 6.938, 19.78], [6.914, 10.319, 23.744], [8.389, 3.32, 25.131], [9.411, 6.783, 21.384], [5.533, 8.54, 21.885], [0.224, 6.876, 19.804], [1.664, 3.316, 23.745], [4.432, 8.568, 25.508], [6.911, 3.32, 23.748], [9.636, 3.328, 23.544], [4.432, 1.569, 25.509], [0.256, 10.329, 20.146], [5.799, 5.07, 24.038], [4.389, 10.321, 23.551], [1.452, 9.164, 18.134], [8.244, 5.039, 21.657], [1.664, 6.816, 23.747], [1.989, 1.564, 25.559], [9.684, 1.572, 25.497], [1.337, 1.173, 18.167], [0.55, 5.067, 24.03], [2.806, 10.342, 19.96], [7.243, 8.571, 25.56], [1.988, 5.064, 25.56], [0.244, 1.636, 21.922], [9.023, 10.28, 17.358], [7.981, 3.312, 19.811], [1.532, 1.517, 20.303], [0.554, 8.565, 24.028], [4.385, 6.822, 23.553], [5.538, 5.088, 21.824], [0.266, 8.488, 21.901], [3.016, 1.571, 21.749], [6.72, 1.601, 20.188], [2.696, 3.24, 19.887], [6.781, 8.485, 20.149], [0.554, 1.566, 24.027], [7.244, 1.568, 25.558], [7.984, 6.731, 19.854], [1.785, 4.942, 17.927], [9.343, 10.342, 21.476], [4.096, 3.32, 21.433], [1.989, 8.568, 25.559], [3.005, 8.571, 21.709], [6.913, 6.819, 23.749], [1.666, 10.317, 23.742], [1.582, 5.103, 19.996], [5.451, 6.902, 19.832], [8.206, 1.554, 21.61], [9.682, 5.072, 25.504], [9.385, 3.336, 21.408], [9.684, 8.568, 25.5], [8.39, 6.818, 25.132], [4.384, 3.325, 23.554], [9.637, 6.82, 23.543], [7.242, 5.069, 25.562], [3.134, 3.315, 25.138], [8.39, 10.318, 25.129], [5.801, 1.569, 24.037], [9.64, 10.32, 23.543], [3.136, 10.316, 25.135], [8.261, 8.605, 21.528], [6.799, 5.042, 20.17], [5.538, 1.583, 21.881], [4.117, 6.854, 21.401], [3.136, 6.815, 25.138], [5.802, 8.57, 24.037], [4.174, 10.314, 21.46], [0.195, 3.268, 19.853], [0.289, 5.085, 21.768], [1.534, 8.64, 20.244], [9.53, 2.364, 17.68], [8.113, 10.487, 19.613], [2.211, 7.067, 13.802], [8.139, 9.906, 18.264], [6.085, 5.733, 17.102], [5.528, 1.96, 15.799], [2.235, 0.666, 12.62], [9.44, 5.117, 16.276], [1.924, 10.44, 17.739], [6.209, 1.736, 16.819], [5.573, 10.3, 19.965], [9.492, 5.578, 12.343], [5.067, 4.14, 14.302], [3.945, 8.239, 17.62], [2.956, 4.652, 15.842], [1.954, 6.772, 16.363], [3.396, 2.658, 17.481], [6.79, 1.618, 17.929], [9.979, 7.596, 17.322], [3.861, 5.501, 12.475], [7.654, 1.413, 12.689], [7.258, 8.839, 18.16], [5.426, 3.261, 19.898], [2.223, 5.46, 16.689], [3.008, 5.103, 21.511], [7.542, 4.28, 14.867], [8.496, 4.746, 15.528]]}, "structure_after_r2SCAN": {"cell_angstrom": [10.5, 10.5, 31.0], "elements": "O Si O O Si Si O O O O O Si O Si O Si O O Si O O O O Si Si O Si O Si O Si O O O Si Si O O Si O O O Si O Si O Si Si Si O O O Si Si O O O Si O O O O O O O Si O O O O O O O O O Hf Hf O O O O O O O O Hf O O O O O O O Hf O O O O O O Hf Hf O O O O Hf O Hf Hf O O O Hf Hf O O O O Hf O O O Hf O Hf O O O Hf Hf Hf O Hf O Hf O Hf Hf Hf Hf O O Hf Ba O Ba B B O O O B B O O Ba Ba O O Ba O Ba O O O O B O O B", "tags": "100000110010011000101101101111001010101110010001001100001110001000001010212211122222122112221212211112211111122111121221112122222222221111221111111111111111111111111111111", "positions_angstrom": [[8.437, 9.42, 9.862], [5.124, 1.172, 6.46], [5.323, 3.706, 8.798], [8.865, 1.651, 6.163], [7.66, 2.62, 6.682], [10.136, 1.412, 7.133], [6.124, 6.79, 16.367], [3.777, 0.595, 10.549], [8.237, 4.099, 6.429], [4.528, 6.225, 8.804], [0.148, 8.047, 12.808], [8.641, 9.618, 8.29], [7.549, 8.554, 5.438], [3.656, 1.314, 12.018], [3.66, 2.913, 12.118], [0.167, 6.698, 8.824], [8.772, 8.165, 7.588], [3.753, 8.69, 9.265], [2.919, 10.031, 9.646], [9.89, 0.076, 8.011], [10.385, 4.095, 10.347], [5.039, 0.94, 12.784], [0.75, 8.021, 8.028], [9.747, 7.215, 11.846], [1.078, 0.446, 11.499], [2.434, 0.303, 8.324], [7.354, 8.645, 10.79], [8.146, 7.615, 11.737], [3.123, 4.399, 11.728], [3.174, 4.392, 10.114], [5.025, 7.752, 8.849], [9.002, 6.321, 5.62], [6.189, 1.756, 10.522], [10.246, 2.674, 8.162], [9.138, 1.701, 12.083], [6.013, 2.256, 8.995], [10.142, 0.425, 12.253], [3.163, 4.462, 7.401], [10.302, 2.59, 9.774], [1.568, 4.494, 12.3], [6.608, 9.786, 11.645], [3.552, 1.296, 6.08], [1.809, 5.321, 7.098], [3.82, 0.688, 16.953], [9.44, 5.14, 6.648], [1.423, 5.681, 8.651], [2.34, 0.419, 6.714], [10.497, 4.321, 11.946], [8.935, 7.883, 5.979], [7.305, 10.165, 7.565], [1.61, 9.701, 10.588], [9.833, 3.036, 12.72], [4.047, 4.688, 8.793], [1.264, 8.144, 6.479], [5.156, 1.198, 8.098], [0.493, 4.634, 6.378], [6.225, 7.888, 9.922], [6.38, 0.857, 11.873], [8.983, 1.938, 10.476], [9.471, 5.82, 8.125], [0.996, 1.225, 6.308], [10.416, 8.448, 5.575], [7.805, 5.713, 17.973], [2.024, 6.709, 6.232], [6.22, 2.295, 5.97], [6.49, 9.203, 6.517], [7.465, 2.416, 8.286], [5.609, 8.139, 7.373], [10.297, 7.116, 10.307], [2.268, 9.375, 6.191], [1.023, 1.725, 10.44], [5.518, 10.246, 5.782], [5.304, 5.741, 25.536], [3.636, 7.577, 19.797], [7.788, 10.99, 23.768], [9.263, 3.99, 25.155], [10.307, 7.472, 21.417], [6.417, 9.182, 21.895], [1.116, 7.55, 19.844], [2.538, 3.987, 23.769], [5.306, 9.239, 25.532], [7.785, 3.991, 23.772], [10.511, 3.999, 23.568], [5.306, 2.24, 25.533], [1.186, 10.985, 20.226], [6.673, 5.741, 24.062], [5.264, 10.992, 23.575], [2.287, 9.827, 18.176], [9.125, 5.715, 21.706], [2.538, 7.487, 23.771], [2.864, 2.235, 25.583], [10.558, 2.242, 25.521], [2.178, 1.824, 18.221], [1.425, 5.737, 24.054], [3.737, 11.001, 19.967], [8.118, 9.241, 25.584], [2.863, 5.735, 25.584], [1.122, 2.315, 21.948], [9.944, 11.014, 17.27], [8.906, 3.996, 19.837], [2.436, 2.188, 20.342], [1.428, 9.236, 24.052], [5.26, 7.492, 23.577], [6.418, 5.763, 21.851], [1.147, 9.133, 21.936], [3.907, 2.233, 21.774], [7.626, 2.309, 20.2], [3.615, 3.907, 19.89], [7.638, 9.085, 20.156], [1.428, 2.236, 24.051], [8.119, 2.239, 25.582], [8.893, 7.392, 19.891], [2.524, 5.55, 17.951], [10.226, 11.071, 21.501], [4.997, 3.988, 21.449], [2.864, 9.238, 25.583], [3.901, 9.234, 21.73], [7.787, 7.49, 23.773], [2.541, 10.988, 23.766], [2.455, 5.75, 20.049], [6.344, 7.518, 19.83], [9.066, 2.254, 21.675], [10.557, 5.742, 25.528], [10.274, 4.012, 21.446], [10.558, 9.238, 25.524], [9.264, 7.488, 25.156], [5.258, 3.995, 23.578], [10.511, 7.491, 23.567], [8.116, 5.74, 25.586], [4.009, 3.986, 25.162], [9.265, 10.988, 25.153], [6.676, 2.239, 24.061], [10.514, 10.991, 23.567], [4.011, 10.986, 25.159], [9.148, 9.344, 21.456], [7.72, 5.704, 20.217], [6.416, 2.27, 21.883], [4.999, 7.499, 21.421], [4.01, 7.486, 25.162], [6.676, 9.24, 24.061], [5.094, 10.981, 21.469], [1.105, 3.927, 19.901], [1.168, 5.762, 21.79], [2.429, 9.294, 20.294], [10.397, 3.004, 17.73], [9.158, 11.465, 19.511], [2.035, 6.865, 13.931], [9.133, 10.715, 18.279], [6.984, 6.268, 17.158], [6.368, 3.096, 15.807], [2.248, 0.75, 12.61], [10.5, 6.176, 15.566], [2.751, 11.102, 17.769], [7.044, 2.709, 16.792], [6.565, 10.964, 20.008], [9.712, 5.642, 12.379], [5.705, 5.116, 14.255], [4.641, 8.815, 17.508], [3.496, 5.23, 15.778], [2.689, 7.394, 16.405], [4.149, 3.304, 17.435], [7.607, 2.379, 17.865], [10.764, 8.315, 17.434], [3.914, 5.544, 12.48], [7.662, 1.456, 12.685], [8.332, 9.582, 18.291], [6.35, 3.977, 19.907], [2.907, 6.072, 16.711], [3.88, 5.758, 21.553], [8.242, 5.244, 14.895], [9.364, 5.73, 15.184]]}, "run_times": ["melt and quench of 2 cells with the learned potential PET-MAD, 64 runs (171 atoms): 2,115 to 7,243 s each on 4 vCPUs (AMD EPYC, Intel Xeon).", "r²SCAN relaxation, 126 runs (171 atoms): 145 to 894 s each on 16 vCPUs (AMD EPYC, Intel Xeon).", "HSE06 single point, 4 runs (171 atoms): 556 to 896 s each on 16 vCPUs (AMD EPYC, Intel Xeon)."]}